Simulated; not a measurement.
{"fragment": "HCOOH", "formula": "CH2O2", "covered_by": "CH2CHCH2*, 2 in the cell, or 1.8 a nm²", "face": "Ir(211)", "about": "Part of a network of reactions for the thermal atomic layer deposition of Ir on itself. The slab was cut from the crystal at rev-vdW-DF2's lattice (a = 3.859 Å), and is 8.5 Å thick, with its lowest 50% of atoms held. It has (111) terraces three atoms wide, between (100) steps. In rev-vdW-DF2's tests of this slab with Cl, CO and an adatom, a finer k-mesh than the energies' moved an energy of adsorption by up to 0.008 eV (0.4%), a wider cell (where the site was the same) by 0.009 eV (0.5%), and more held layers by 0.02 eV (1.2%), where the percentages are of those energies' mean size.", "method": "Plane-wave PAW DFT in our DFT code. rev-vdW-DF2 made the structures and vibrations, from starts that learned potentials proposed, and r²SCAN+rVV10, optB88-vdW and RPBE are single points on those structures. optB88-vdW is close kin to rev-vdW-DF2, so their agreement shows little. RPBE has no dispersion, so it binds large fragments too weakly, to the slab and to each other. A star marks what is adsorbed. Energies are electronic, with no zero-point energy unless they say so. PET-MAD ran with D3 dispersion. The slab is Ir72, with its lowest 36 atoms held, in a cell of 1.09 nm² by 25 Å, with a dipole correction. Its k-mesh is 2×2 shifted for structures and 3×3 shifted for energies, which are extrapolated from a Gaussian smearing of 0.2 eV. Each energy had a search for lower electronic states. rev-vdW-DF2's also tested for a magnet, and the other methods have spin only where it found one. In a bond or a structure the slab's atoms are marked (s) and the layer's (l), and z is from the slab's highest atom under the layer alone. Atoms count as bonded within 1.22 times the sum of their covalent radii plus 0.1 Å, and hollows of different stacking aren't told apart. Wavenumbers are with the slab held still, so by the reduced mass the stretch of a bond to one of its atoms is too low, by up to about half where that atom is much the lighter. The layer is held still too, so the stretch of a heavy atom's bond to one of its light atoms can be several times too low. The layer's copies are spectators, and whatever the equation names is added to them. Every structure has that same count, which stay whole on the slab but are arranged anew, and its energy is taken against the layer alone, as its own search arranged it, which needn't be the lowest way. What is added can squeeze the spectators into the rest of a small cell, which can cost more than on a wide face at this coverage. Only a metal atom that is added, bare or in a complex, may bond to spectators, and not if one of its ligands is their like. Any other bond to one counts as another species, and so as another step. Whether such a layer would form, or last at a process's temperature, isn't tested here.", "the_layer_alone_in_rev-vdW-DF2": {"copies_by_their_bonds": {"C to 1 Ir (×2); C to 2 Ir": 2}}, "known_errors": ["Against 9 binding energies of H, O and small molecules on Ru, Rh and Ir, derived from measurements, the mean absolute error was 0.33 eV (29% of the mean size) in rev-vdW-DF2, 0.49 (43%) in r²SCAN+rVV10, 0.33 (29%) in optB88-vdW and 0.29 (25%) in RPBE. In rev-vdW-DF2, all of them were too strong. RPBE's error is mostly that of NH₃ and two alkanes, which it binds too weakly or not at all. In rev-vdW-DF2, 7 differences between them of over 0.2 eV (0.61 on average) were 25% off, and 100% had the right sign. So rev-vdW-DF2 missed our pass mark (0.2 eV and 25%, with differences under 50% off and 85% right in sign). Trends between faces are barely tested. No measured case had a halogen, a precursor or a large ligand, or was on Mo or a compound.", "That check is of clean faces. Among spectators only two values were checked, water's binding among O on Ru and CO's barrier to burning among O on Rh (with 0.44 of a layer, against the measured 0.5), and the mean absolute error was 0.18 eV (20% of the mean size) in rev-vdW-DF2, 0.33 (37%) in r²SCAN+rVV10, 0.18 (21%) in optB88-vdW and 0.27 (30%) in RPBE. These are too few for a pass.", "A lower arrangement may exist. A fragment that is no step's reactant has seldom had such a start.", "Of 161 random states and tops on covered faces, a search twice as long from another seed found one lower by over 0.1 eV for 29 (18%), by 1.12 eV at most, and only a higher one for 25. It found one for 1 of the 2 that had none.", "In 14 random cases with no spin in the narrower cells, VASP's r²SCAN+rVV10 gave the saddles' heights over their two ends within 0.008 eV of this program's on average (1.0% of their mean size), and 0.04 eV at worst."], "search": "The learned potential PET-MAD relaxed 68 starts, and then 32 changes to the lowest. Some were set aside, as it broke up (4 starts). Another learned potential relaxed the lowest again. DFT relaxed 5 of the proposed structures.", "reaction": "HCOOH(g) → HCOOH*", "its_energy_eV": {"covered": {"rev-vdW-DF2": -1.1, "r²SCAN+rVV10": -1.32, "optB88-vdW": -1.11, "RPBE": -0.21, "range": "1.11 eV, 119% of their mean size (0.22 eV without RPBE)", "signs": "agree"}, "clean": {"rev-vdW-DF2": -1.11, "r²SCAN+rVV10": -1.35, "optB88-vdW": -1.12, "RPBE": -0.47}}, "rise_from_the_clean_face_eV": {"rev-vdW-DF2": 0.02, "r²SCAN+rVV10": 0.03, "optB88-vdW": 0.02, "RPBE": 0.27, "range": "0.25 eV, of values near zero (0.01 eV without RPBE)", "signs": "too near zero to tell"}, "in_rev-vdW-DF2": {"bonded": "O to 1 Ir; C to 1 Ir", "bonded_on_the_clean_face": "O to 1 Ir", "bonds_to_the_slab_Å": {"O1–Ir(s)": [1.99], "C2–Ir(s)": [2.13]}, "own_bonds_Å": {"O1–C2": 1.37, "C2–H3": 1.11, "C2–O4": 1.39, "O4–H5": 0.98}, "bader_charge_e": -0.44, "bader_charges_e": {"O1": -0.96, "C2": 0.97, "H3": 0.06, "O4": -1.06, "H5": 0.55}, "work_function_eV": {"the_layer_alone": 4.35, "with_it": 4.69}, "wavenumbers_cm-1": "74 119 178 223 353 403 463 636 851 1033 1066 1221 1329 2851 3457", "to_the_nearest_spectators_Å": ["H3–H(l) 2.21", "O1–H(l) 2.46"], "structure_Å": "O1 0.00 0.00 1.73; C2 1.02 -0.91 1.80; H3 0.78 -1.74 2.49; O4 2.23 -0.36 2.18; H5 2.46 0.35 1.54; Ir(s) -0.91 -0.29 -0.01; Ir(s) 1.13 -2.00 -0.03; H(l) 2.65 -2.91 2.58; H(l) -1.92 1.35 2.47"}, "run_times": ["a search for a fragment's layers with the learned potential PET-MAD (136 atoms): 4,141 s on 16 vCPUs (AMD EPYC).", "anneals by molecular dynamics, and relaxations with a learned potential, and not DFT (88 atoms): 62 s on one shared H100.", "relaxations with a learned potential, and not DFT, 2 runs (88 to 93 atoms): 2 s each on one shared H100.", "rev-vdW-DF2 relaxation of a slab in our DFT code, 9 runs (88 to 93 atoms): 135 to 253 s each on 16 vCPUs (AMD EPYC, Intel Xeon).", "rev-vdW-DF2 single point on a slab in our DFT code, with a search for lower electronic states, 4 runs (88 to 93 atoms): 65 to 674 s each on 16 vCPUs (AMD EPYC, Intel Xeon).", "a search for a fragment's poses with the learned potential PET-MAD (77 atoms): 428 s on 16 vCPUs (AMD EPYC).", "a search for a fragment's poses among spectators with the learned potential PET-MAD (93 atoms): 823 s on 16 vCPUs (Intel Xeon).", "r²SCAN+rVV10 single point on a slab in our DFT code, with a search for lower electronic states, 2 runs (88 to 93 atoms): 243 to 579 s each on 16 vCPUs (AMD EPYC, Intel Xeon).", "optB88-vdW single point on a slab in our DFT code, with a search for lower electronic states, 2 runs (88 to 93 atoms): 117 to 123 s each on 16 vCPUs (Intel Xeon).", "RPBE single point on a slab in our DFT code, with a search for lower electronic states, 2 runs (88 to 93 atoms): 40 to 81 s each on 16 vCPUs (AMD EPYC, Intel Xeon).", "rev-vdW-DF2 force constants of an adsorbate by finite differences in our DFT code (93 atoms): 573 s on 16 vCPUs (AMD EPYC)."]}